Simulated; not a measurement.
{"formula": "Sr(NO3)2", "space_group": "Pa-3", "property": "relaxed structure and ground state", "method": {"name": "PBEsol", "program": "dft", "in_general": "The crystal is relaxed with density functional theory in a plane-wave PAW code, using PBEsol, a GGA functional, with spin. DFT starts from a learned potential's guess (PET-MAD or PET-OMat) where that lies near the starting structure, and from the starting structure too where the guess goes far. A few collinear magnetic orders are tried wherever a moment survives, and the relaxation keeps the starting symmetry unless such an order lowers it. All this is at 0 K, for perfectly ordered crystals, without zero-point energy, spin–orbit coupling, a Hubbard U or long-range dispersion forces."}, "values": {"volume_Å3_per_atom": 12.92, "density_g_per_cm3": 3.02, "formation_energy_eV_per_atom": -1.233, "band_gap_eV": 3.87, "least_direct_gap_eV": 3.87, "magnetic_order": "none"}, "structure": {"cell": {"a": 7.749}, "sites": [["Sr", "4a", 0, 0, 0], ["N", "8c", 0.3405, 0.3405, 0.3405], ["O", "24d", 0.0276, 0.7309, 0.7797]], "relaxed_in": "PBEsol", "starting_structure": "a measured one from the Crystallography Open Database", "before_relaxation": {"space_group": "Pa-3", "cell": {"a": 7.781}, "sites": [["Sr", "4a", 0, 0, 0], ["N", "8c", 0.3451, 0.3451, 0.3451], ["O", "24d", 0.0246, 0.7262, 0.785]]}}, "measured": ["Measured at an unlisted temperature: a = 7.781 Å (Nowotny and Heger, Acta Crystallographica C, 1983; COD 9011344). The relaxed volume is 1.2% smaller. In the measured cell, the relaxed fractional coordinates put every atom within 0.07 Å of its measured place."], "notes_on_the_results": {"notes": ["Relaxed Sr(NO₃)₂: space group Pa-3, 36 atoms in the primitive cell, 12.92 Å³ per atom, 3.02 g/cm³", "Neighbours: Sr has 12 O (6 at 2.70 and 6 at 2.82 Å) [distorted SrO₁₂ cuboctahedron]. N has 3 O at 1.25 Å. O has 1 N at 1.25 Å and 2 Sr at 2.70 and 2.82 Å.", "Formation energy: −1.233 eV per atom, from fcc Sr (space group Fm-3m), N₂ molecules and O₂ molecules.", "Magnetism: no moments survive from a start with parallel spins.", "Band gap (PBEsol): 3.87 eV, direct, at Γ."]}, "run_times": {"this_calculation": ["The learned potential PET-MAD, first guess at the structure, which DFT may not use (36 atoms): 12 s on 4 vCPUs (Intel Xeon).", "PBEsol single point, 2 runs (36 atoms): 6 s (5×5×5 k-mesh) and 16 s (3×3×3 k-mesh, spin-polarised) on 4 vCPUs (AMD EPYC).", "PBEsol relaxation (36 atoms, 3×3×3 k-mesh, 6 steps): 22 s on 4 vCPUs (AMD EPYC).", "PBEsol single point with band energies (36 atoms, 3×3×3 k-mesh, bands at 22 k-points): 9 s on 16 vCPUs (Intel Xeon).", "PBEsol single point with band energies (36 atoms, 3×3×3 k-mesh, bands at 2 k-points): 6 s on 4 vCPUs (AMD EPYC).", "Together these used 6.5 vCPU-minutes."]}}